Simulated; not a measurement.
{"formula": "Eu3TaO6", "space_group": "R-3", "property": "relaxed structure and formation energy", "method": {"name": "r²SCAN", "program": "dft", "known_error": "On oxides and halides in our tests, it missed measured formation enthalpies by 0.07 eV per atom and volumes by 1% on average. Its competing phases and elements may have used any of our builds. Put on one zero, their energies agreed within 0.13 meV per atom in nine of ten, but about one magnetic run in fifty ended in another state."}, "notes": ["A learned potential took the relaxation's first steps, and DFT finished it. No distortion of lower symmetry was looked for, except any that an order of spins or orbitals brings, so the crystal may be unstable against one.", "The values with spin–orbit coupling rest on a further run, with no atom moved and the spins started along c. All the others leave it out.", "The hull is built from a list of measured and predicted phases of these elements, in the same method. Most of those were relaxed by a learned potential and then loosely by DFT, which in a few left the potential's cell as it was.", "In our tests the cohesive energies of 22 transition metals missed by 0.4 eV per atom on average, and a compound carries its elements' errors in proportion.", "A label such as Ta1 counts that element's sites, in the structure's order.", "The formation energy is relative to distorted bcc Eu (antiferromagnetic in r²SCAN), bcc Ta and O₂ molecules.", "r²SCAN can make the volume of a compound of divalent Eu 5% too small.", "r²SCAN can choose the wrong magnetic order in a metal."], "caution": "Some of these results are doubtful; see the notes after them.", "structure": {"cell": {"a": 9.738, "c": 11.329}, "sites": [["Eu", "18f", 0.0401, 0.2686, 0.2066], ["Ta", "3a", 0, 0, 0], ["Ta", "3b", 0, 0, 0.5], ["O", "18f", 0.0261, 0.1765, 0.8944], ["O", "18f", 0.0281, 0.1874, 0.4053]], "relaxed_in": "r²SCAN", "before_relaxation": {"source": "a guess, made by putting other elements into another crystal's structure, and relaxing or resizing it with learned potentials", "space_group": "R-3", "cell": {"a": 9.725, "c": 11.352}, "sites": [["Eu", "18f", 0.0403, 0.2681, 0.2067], ["Ta", "3a", 0, 0, 0], ["Ta", "3b", 0, 0, 0.5], ["O", "18f", 0.0258, 0.1768, 0.8943], ["O", "18f", 0.0285, 0.1881, 0.4055]]}}, "values": {"formation_energy_eV_per_atom": -3.33, "energy_above_hull_meV_per_atom": 0, "cohesive_energy_eV_per_atom": 6.48, "band_gap_eV": 0.0, "states_at_fermi_level_per_eV_per_atom": 1.15, "unenhanced_sommerfeld_coefficient_mJ_per_K2_per_mol_of_atoms": 2.71, "density_g_per_cm3": 7.85, "volume_Å3_per_atom": 15.51, "magnetic_order": "ferromagnetic", "kind_of_order_is_decided_in_this_method": true, "net_moment_μB_per_formula_unit": 20.0, "formation_energy_with_spin_orbit_eV_per_atom": -3.338, "band_gap_with_spin_orbit_eV": 0.0, "states_at_fermi_level_with_spin_orbit_per_eV_per_atom": 1.35, "dimensions_of_bonding": 3, "is_polar": false, "nearest_neighbours_Å": {"Ta–O": 2.0, "Eu–O": 2.37}, "neighbours": {"Eu": "6 O at 2.37 to 2.53 Å", "Ta1": "6 O at 2.00 Å [TaO₆ octahedron]", "Ta2": "6 O at 2.01 Å [TaO₆ octahedron, angles 86 to 94°]", "O1": "1 Ta at 2.00 Å and 3 Eu (1 at 2.39, 1 at 2.43 and 1 at 2.44 Å)", "O2": "1 Ta at 2.01 Å and 3 Eu (1 at 2.37, 1 at 2.44 and 1 at 2.53 Å)"}, "shortest_distances_of_other_pairs_Å": {"Eu–Ta": 3.38, "Eu–Eu": 3.58}, "lowest_mixture_of_other_formulas": [{"formula": "Eu2TaO5", "space_group": "Pnma", "share_of_atoms": 0.444, "formation_energy_eV_per_atom": -3.317, "structure_is_by_analogy": true}, {"formula": "Eu6O7", "space_group": "C2/m", "share_of_atoms": 0.289, "formation_energy_eV_per_atom": -3.15, "structure_is_from": "our own calculations"}, {"formula": "Eu5Ta4O15", "space_group": "P-3c1", "share_of_atoms": 0.267, "formation_energy_eV_per_atom": -3.304, "structure_is_by_analogy": true}], "energy_above_that_mixture_meV_per_atom": -64}, "measured": ["Measured on Eu3TaO6 ((NH4)3FeF6 type, Fm-3m): density 8.45 g/cm³ (powder)."], "notes_on_the_results": {"notes": ["The states at the Fermi level are averaged over about 0.1 eV. Its bands overlap so little that this average may be what gives it most of them, so they and the Sommerfeld coefficient are only rough.", "Through its 6 O, Eu shares edges with 4 Eu and 2 Ta, and corners with 4 Eu (Eu–O–Eu 113 to 121°) and 2 Ta. Through its 6 O, each Ta shares edges with 6 Eu, and corners with 6 Eu.", "Another structure of this formula, one built by analogy with a form of Eu₃NbO₆, in space group P2_1/c, lies 7 meV per atom above the crystal.", "The relaxed crystal is itself among the listed phases, one built by analogy with a form of Ca₃WO₆.", "It has no gap, as the valence and conduction bands overlap, by at least 0.03 eV. r²SCAN puts europium's filled 4f states too high, which often closes a gap, and then makes its magnetic order unreliable. In that functional the crystal's electrons nearly fill whole bands, so the real one may well be a semiconductor.", "Spin–orbit coupling's change in the states at the Fermi level is so large that it may come from a sharp peak in the density of states, and is then unreliable."]}, "run_times": {"relaxation_and_ground_state": ["The learned potential PET-OMat, first guess at the structure, which DFT may not use (20 atoms): 7 s on 4 vCPUs (AMD EPYC).", "r²SCAN single point (20 atoms, 32 k-points, spin-polarised): 54 s on 4 vCPUs (Intel Xeon).", "r²SCAN single point, 15 runs (spin-polarised): from 8 s (20 atoms, 108 k-points, light settings) to 6.0 min (40 atoms, 216 k-points) on 16 vCPUs, summing to 17 min.", "r²SCAN relaxation (20 atoms, 128 k-points, spin-polarised, 5 steps): 20 s on 16 vCPUs (AMD EPYC).", "r²SCAN single point with band energies, 3 runs (20 atoms, 432 k-points, spin-polarised): from 30 s (bands at 30 k-points) to 76 s (bands at 39 k-points) on 16 vCPUs, summing to 3.0 min.", "r²SCAN single point with density of states (20 atoms, 54 k-points, 432-point k-mesh for the density of states, spin-polarised): 19 s on 16 vCPUs (AMD EPYC).", "r²SCAN+SOC single point with density of states (20 atoms, 54 k-points, 432-point k-mesh for the density of states): 7.0 min on 16 vCPUs (AMD EPYC).", "Together these used 7.5 vCPU-hours."]}}